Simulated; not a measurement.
{"formula": "GeO2", "crystal": "rutile GeO2", "space_group": "P4_2/mnm", "property": "how much a point defect lowers the lattice thermal conductivity", "of": {"defect": "a vacancy on O's site", "site": "4f (0.3057, 0.3057, 0)", "charge": 0, "unpaired_electrons": 0, "masses_amu": {"O": 16.0}, "1e20_per_cm3_as_percent_of_the_atoms": 0.094}, "series": ["Defects on O's site in rutile GeO2, at a charge of 0, as scatterers of heat", "A vacancy on O's site in rutile GeO2, at each charge, as a scatterer of heat", "A vacancy on O's site in different crystals, at a charge of 0, as a scatterer of heat"], "method": {"programs": "VASP 6.6.1 for the forces, phono3py 4.13 for three-phonon scattering and the Boltzmann equation, FourPhonon 1.3 for four-phonon scattering, and our own scripts for the sum over the three lowest branches, isotope scattering (by Tamura's formula), relaxations, force constants and T-matrix", "steps": ["The defect was relaxed in r²SCAN from only 3 starting structures, which ended within 0.01 eV of each other, and the lowest was kept, so a lower structure may have been missed. Its charge and spin were chosen to give a closed shell, and we haven't checked that this charge is the stable one at any Fermi level.", "It was relaxed in r²SCAN in supercells of 72 and 192 sites, and from r²SCAN's structure in HSE06 and in PBEsol in 72, each at that method's own lattice constants. Its distances and stretching constants are given for the large supercell in r²SCAN, and for the small one in the other two.", "In each of those, force constants were calculated for the first neighbours of the vacant site, and for any far-moved or spin-bearing atoms and their neighbours, by moves of ±0.02 Å, with symmetry used for equivalent atoms. In r²SCAN's small supercell that was done for the nearest 16 atoms, out to about the second neighbours, and every method takes the outer ones' part from there. HSE06 and PBEsol take the change from the small supercell to the large one from r²SCAN. Further out, to about 8 Å, the change in the force constants comes from the defect's strain and the pure crystal's third-order constants.", "Each phonon's rate of scattering is the T-matrix's, which holds to all orders for one defect in an endless crystal (after Mingo and others, 2010). It's averaged over the defect's orientations, multiplied by the concentration, and added to the phonon's other rates. A rate that is given for a frequency is a weighted mean over the phonons within about 12% of it, each scaled to it as the fourth power (or within about 20% and as the square, for the pure crystal's). So near a sharp resonance it can be far from the rate at that very frequency. Mass and bonds interfere, so their separate parts don't add up to the whole. A resonance here is a frequency at which one scattering channel's phase shift rises through an odd multiple of π/2, where that channel scatters as strongly as it can. It may be sharp or very broad, and is counted only if the shift goes on by at least 0.1π before it falls back. The shifts are found with the crystal's spectrum smoothed over about 0.2% of its highest frequency, so a resonance that needs a sharper feature of that spectrum, such as a flat band's edge, isn't counted. In 200 tests on coarser grids of frequencies and wavevectors, 96% gave the same result within 3%. In the others the lowest resonance moved by up to 60%, or was found on only one grid.", "The pure crystal was relaxed in each method, at 0 K and with no thermal expansion. HSE06's was relaxed in r²SCAN with the hybrid's change in the forces and stress added, as found in a supercell of 72 atoms.", "Its harmonic force constants come from moving each atom by ±0.02 Å, in r²SCAN in a supercell of 192 atoms. HSE06's and PBEsol's are those, plus the method's own difference from r²SCAN in 72 atoms. Each supercell has one k-point, away from Γ, and a cutoff of 420 eV. The host's Ge has its d shell in the PAW core. The dipoles' long-range part has VASP's Born charges in PBEsol, and the electronic permittivity in r²SCAN from our DFT code. It's multiplied by 1.07 in HSE06 and 0.89 in PBEsol, as fitted to their distant force constants.", "Its third- and fourth-order constants were fitted to the forces in small, randomly shaken supercells, in r²SCAN and in PBEsol. HSE06 has no fit of its own. It takes r²SCAN's, with the third order multiplied by 0.98, the ratio of the two methods' cubic forces in one shaken supercell.", "The conductivity is the lattice's alone, with three-phonon, four-phonon and natural isotope scattering, and is a mean over directions unless one is named. Relaxation times were summed over a mesh of 5,625 wavevectors, except in the three lowest branches, which our own script summed over 6,000 distinct ones that crowd towards Γ. There the three- and four-phonon rates are interpolated, with the three-phonon ones near Γ calculated on meshes two and four times as fine. For longer waves than were calculated, both are taken to fall as the square of the frequency. What the full solution of the Boltzmann equation adds to the relaxation times' result was taken from a mesh of 1,053 wavevectors, and the tunnelling between branches was added."], "known_error": "This method missed our pass mark against measurements at 300 K. For 11 impurities that give few free carriers, r²SCAN's added thermal resistivity is typically off by a factor of 1.6, either way, where the mark was 1.5. The worst three are off by 2.5 to 3, and the conductivity itself typically by 22%. Of 21 pairs of their samples that differ clearly, 15 are in the right order. A twelfth impurity gave no result. No oxide is in that check. The change in the force constants is cut off beyond the nearest atoms, in every method alike. Against r²SCAN's own forces for a frozen sound wave, on ten dopants, that put the bonds' part of the scattering off by about 10% in the middle of the acoustic band, and by a typical factor of 1.5 (2.7 at worst) at the lowest frequencies tested, either way. Against published calculations of 12 defects, r²SCAN's added resistivity is within 40% for nine. For three shallow dopants it's about two to four times smaller than theirs, which we haven't explained."}, "results": {"r²SCAN": {"mean_conductivity_at_300_K_W_per_m_K": {"pure": 53.2, "1e17 per cm³": 53.2, "1e18 per cm³": 52.8, "1e19 per cm³": 50.0, "1e20 per cm³": 36.8, "1e21 per cm³": 16.3}, "defects_per_cm3_that_lower_it_by": {"a tenth": 1.9e+19, "half": 3e+20}, "with_1e20_defects_per_cm3": {"fall_at_300_K_percent": 31, "added_thermal_resistivity_at_300_K_m_K_per_kW": 8.4, "other_conductivities_W_per_m_K": {"across c, at 300 K": {"pure": 44.8, "with_defects": 30.7}, "along c, at 300 K": {"pure": 69.9, "with_defects": 48.8}, "at 200 K": {"pure": 94.8, "with_defects": 54.0}, "at 400 K": {"pure": 36.8, "with_defects": 28.0}, "at 600 K": {"pure": 22.9, "with_defects": 19.1}, "with boundaries that limit free paths to 20 nm, at 300 K": {"pure": 15.3, "with_defects": 13.0}, "with boundaries that limit free paths to 100 nm, at 300 K": {"pure": 28.5, "with_defects": 20.8}, "with boundaries that limit free paths to 1000 nm, at 300 K": {"pure": 43.2, "with_defects": 28.9}}, "below_which_half_of_the_heat_is_carried_by_relaxation_times_at_300_K": {"frequency_THz": {"pure": 4.1}, "free_path_nm": {"pure": 68}}, "mean_scattering_rates_of_phonons_at_300_K_per_ns": {"1.5 THz": {"by_the_defects": 1.4, "in_the_pure_crystal": 12}, "2 THz": {"by_the_defects": 6.1, "in_the_pure_crystal": 22}, "3 THz": {"by_the_defects": 140, "in_the_pure_crystal": 47}, "4 THz": {"by_the_defects": 92, "in_the_pure_crystal": 77}, "6 THz": {"by_the_defects": 65, "in_the_pure_crystal": 200}, "8 THz": {"by_the_defects": 59, "in_the_pure_crystal": 260}}}, "lowest_resonance": {"frequency_THz": 3.1}, "the_neighbours_of_the_empty_site": [{"to": "2 Ge", "distance_Å": 1.78}, {"to": "1 Ge", "distance_Å": 2.04}], "O's_neighbours_in_the_pure_crystal": [{"to": "2 Ge", "distance_Å": 1.89, "stretching_constant_eV_per_Å2": 8.7}, {"to": "1 Ge", "distance_Å": 1.91, "stretching_constant_eV_per_Å2": 6.1}]}, "HSE06": {"mean_conductivity_at_300_K_W_per_m_K": {"pure": 51.7, "1e17 per cm³": 51.6, "1e18 per cm³": 51.3, "1e19 per cm³": 48.8, "1e20 per cm³": 36.4, "1e21 per cm³": 16.3}, "defects_per_cm3_that_lower_it_by": {"a tenth": 2e+19, "half": 3.2e+20}, "with_1e20_defects_per_cm3": {"fall_at_300_K_percent": 30, "added_thermal_resistivity_at_300_K_m_K_per_kW": 8.1, "other_conductivities_W_per_m_K": {"across c, at 300 K": {"pure": 43.1, "with_defects": 30.1}, "along c, at 300 K": {"pure": 68.7, "with_defects": 48.9}, "at 200 K": {"pure": 91.6, "with_defects": 53.4}, "at 400 K": {"pure": 35.8, "with_defects": 27.7}, "at 600 K": {"pure": 22.4, "with_defects": 18.9}, "with boundaries that limit free paths to 20 nm, at 300 K": {"pure": 15.3, "with_defects": 13.0}, "with boundaries that limit free paths to 100 nm, at 300 K": {"pure": 27.9, "with_defects": 20.8}, "with boundaries that limit free paths to 1000 nm, at 300 K": {"pure": 42.1, "with_defects": 28.8}}, "below_which_half_of_the_heat_is_carried_by_relaxation_times_at_300_K": {"frequency_THz": {"pure": 4.1}, "free_path_nm": {"pure": 66}}, "mean_scattering_rates_of_phonons_at_300_K_per_ns": {"1.5 THz": {"by_the_defects": 1.3, "in_the_pure_crystal": 13}, "2 THz": {"by_the_defects": 5.7, "in_the_pure_crystal": 22}, "3 THz": {"by_the_defects": 150, "in_the_pure_crystal": 49}, "4 THz": {"by_the_defects": 88, "in_the_pure_crystal": 82}, "6 THz": {"by_the_defects": 62, "in_the_pure_crystal": 220}, "8 THz": {"by_the_defects": 58, "in_the_pure_crystal": 270}}}, "lowest_resonance": {"frequency_THz": 3.1}, "the_neighbours_of_the_empty_site": [{"to": "2 Ge", "distance_Å": 1.77}, {"to": "1 Ge", "distance_Å": 2.07}], "O's_neighbours_in_the_pure_crystal": [{"to": "2 Ge", "distance_Å": 1.88, "stretching_constant_eV_per_Å2": 8.5}, {"to": "1 Ge", "distance_Å": 1.91, "stretching_constant_eV_per_Å2": 5.4}]}, "PBEsol": {"mean_conductivity_at_300_K_W_per_m_K": {"pure": 44.9, "1e17 per cm³": 44.8, "1e18 per cm³": 44.5, "1e19 per cm³": 42.1, "1e20 per cm³": 30.7, "1e21 per cm³": 13.6}, "defects_per_cm3_that_lower_it_by": {"a tenth": 1.8e+19, "half": 2.9e+20}, "with_1e20_defects_per_cm3": {"fall_at_300_K_percent": 32, "added_thermal_resistivity_at_300_K_m_K_per_kW": 10, "other_conductivities_W_per_m_K": {"across c, at 300 K": {"pure": 37.7, "with_defects": 25.7}, "along c, at 300 K": {"pure": 59.1, "with_defects": 40.7}, "at 200 K": {"pure": 78.8, "with_defects": 44.5}, "at 400 K": {"pure": 31.2, "with_defects": 23.5}, "at 600 K": {"pure": 19.5, "with_defects": 16.1}, "with boundaries that limit free paths to 20 nm, at 300 K": {"pure": 13.9, "with_defects": 11.7}, "with boundaries that limit free paths to 100 nm, at 300 K": {"pure": 25.1, "with_defects": 18.3}, "with boundaries that limit free paths to 1000 nm, at 300 K": {"pure": 37.1, "with_defects": 24.6}}, "below_which_half_of_the_heat_is_carried_by_relaxation_times_at_300_K": {"frequency_THz": {"pure": 4.0}, "free_path_nm": {"pure": 59}}, "mean_scattering_rates_of_phonons_at_300_K_per_ns": {"1.5 THz": {"by_the_defects": 2.3, "in_the_pure_crystal": 17}, "2 THz": {"by_the_defects": 11, "in_the_pure_crystal": 29}, "3 THz": {"by_the_defects": 190, "in_the_pure_crystal": 55}, "4 THz": {"by_the_defects": 77, "in_the_pure_crystal": 94}, "6 THz": {"by_the_defects": 63, "in_the_pure_crystal": 220}, "8 THz": {"by_the_defects": 80, "in_the_pure_crystal": 240}}}, "lowest_resonance": {"frequency_THz": 2.8}, "the_neighbours_of_the_empty_site": [{"to": "2 Ge", "distance_Å": 1.8}, {"to": "1 Ge", "distance_Å": 2.06}, {"to": "1 O", "distance_Å": 2.52}], "O's_neighbours_in_the_pure_crystal": [{"to": "2 Ge", "distance_Å": 1.9, "stretching_constant_eV_per_Å2": 8.0}, {"to": "1 Ge", "distance_Å": 1.93, "stretching_constant_eV_per_Å2": 5.4}, {"to": "1 O", "distance_Å": 2.44, "stretching_constant_eV_per_Å2": 6.6}]}}, "agreement": "At 300 K, 1e20 of these defects per cm³ lower the mean conductivity by 31% in r²SCAN, 30% in HSE06 and 32% in PBEsol. So the methods roughly agree on the added resistivity, whose largest value is 1.27 times the smallest. The lowest resonance is at 3.1 THz in r²SCAN, 3.1 THz in HSE06 and 2.8 THz in PBEsol.", "structure": {"host": {"cell_in_Å": {"r²SCAN": {"a": 4.421, "c": 2.888}, "HSE06": {"a": 4.417, "c": 2.879}, "PBEsol": {"a": 4.449, "c": 2.909}}, "sites_in_r²SCAN": [["Ge", "2a", 0.0, 0.0, 0.0], ["O", "4f", 0.3057, 0.3057, 0.0]], "starting_structure": "a measured one from the Crystallography Open Database"}, "nearby_atoms_in_r²SCAN_in_Å_from_the_empty_site_with_x_along_a_and_y_in_the_plane_of_a_and_b": [["Ge", 0.83, 0.82, 1.35], ["Ge", 0.83, 0.83, -1.35], ["Ge", -1.44, -1.44, 0.0], ["O", 1.78, 1.78, 0.0], ["O", -0.47, -2.18, 1.42], ["O", -2.17, -0.47, 1.42], ["O", -0.47, -2.18, -1.42], ["O", -2.18, -0.47, -1.42], ["O", -0.52, 2.21, 1.43], ["O", 2.21, -0.52, 1.43], ["O", -0.52, 2.21, -1.43], ["O", 2.21, -0.52, -1.43], ["O", -0.01, -0.01, 2.88], ["O", -0.01, -0.01, -2.88], ["O", 1.74, -2.72, 0.0], ["O", -2.72, 1.74, 0.0]]}, "notes": {"on all the methods": ["These values are for this defect alone, spread at random, with no clusters or precipitates. The higher concentrations may be far more than the crystal can dissolve.", "Spin–orbit coupling is left out.", "In r²SCAN, the added resistivity at 1e20 per cm³ changes by 1.5% without the finest mesh of wavevectors, by relaxation times, and by 4.3% if the second neighbours' own force constants come from the strain alone.", "The pure crystal's own force constants and scattering rates were calculated once beforehand, in 280 core-hours, which the runs below leave out."]}, "run_times": ["r²SCAN relaxation in VASP, 3 runs (71 atoms): 413 to 564 s each on 16 vCPUs (AMD EPYC, Intel Xeon).", "r²SCAN force constants in VASP (71 atoms): 1,133 s on 16 vCPUs (AMD EPYC).", "the change in the force constants, and the supercell's stability, 4 runs: 2 s each on 4 vCPUs (AMD EPYC).", "r²SCAN relaxation in VASP (191 atoms): 1,232 s on 32 vCPUs (AMD EPYC).", "r²SCAN force constants in VASP, 2 runs (191 atoms): 1,164 to 2,076 s each on 32 vCPUs (AMD EPYC, Intel Xeon).", "the T-matrix, and the Boltzmann equation in phono3py, 3 runs: 160 to 282 s each on 16 vCPUs (AMD EPYC, Intel Xeon).", "the scattering's phase shifts, for any resonances, 3 runs: 85 to 100 s each on 16 vCPUs (AMD EPYC).", "HSE06 relaxation in VASP (71 atoms): 553 s on 16 vCPUs (Intel Xeon).", "HSE06 force constants in VASP (71 atoms): 2,773 s on 16 vCPUs (AMD EPYC).", "PBEsol relaxation in VASP (71 atoms): 86 s on 16 vCPUs (AMD EPYC).", "PBEsol force constants in VASP (71 atoms): 379 s on 16 vCPUs (AMD EPYC)."]}